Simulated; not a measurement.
{"material": "amorphous SiO₂/largely crystalline HfO₂ with an oxide layer of 50% B and 50% In", "family": "dipole layers between amorphous silica and largely crystalline hafnia", "design": {"dopant": "B", "codopant": "In", "share": 50}, "added_cations_1e14_per_cm2": {"B": 3.63, "In": 3.63}, "method": "Learned potentials made this structure. NEP89 quenched the two films, and PET-MAD relaxed them, and then, with every mass set to 25 u, melted the middle of the stack at 5000 K, held it at 3200 K for 4.5 ps, cooled it to 1400 K in 9 ps and then to 100 K, and relaxed it. r²SCAN at 500 eV (PAW, Γ point, dipole correction) then relaxed it for up to 12 steps, towards 0.12 eV/Å. Atoms tagged 0 stayed where the potentials put them, and those tagged 2 moved as one body. The undoped stacks' and crystalline oxides' values were calculated beforehand in the DFT code, with the same PAW files. A threshold shift is the vacuum step of a blank, which is the same stack with a layer of HfO₂, less this stack's.", "check_against_measurements": "This method missed its check: for six elements, differences between mean shifts were 0.32 V off, where 0.25 was allowed and predicting no change gives 0.44. That supports a large change's direction, and not its size. The other quantities are unchecked. No measured shift was compared for B. No measured shift was compared for In.", "limits": "There is no silicon channel, gate metal or fixed charge, and the layer was put at the interface by hand. The potentials have no explicit long-range electrostatics. PET-MAD's energies favour large dipoles more than r²SCAN's do, so it probably exaggerates differences between layers. The slab's free faces can set its gap. The melt's height is fixed by an assumed volume for each oxide, which the added thickness mostly repeats.", "note": "This is one small glass. Its step scatters from glass to glass by 0.6 to 1.2 V, depending on the layer, so only the mean of many is a prediction. A state's shares are as the DFT code divides it among the atoms, and another division would give other shares.", "zero_of_the_shifts": "The blank only adds HfO₂ to HfO₂, which should shift nothing, yet its vacuum step lies 0.26 ± 0.05 V from that of the stack with no layer, for an unknown cause. So the zero of these shifts is unsure by about that much, and those from the blank were mostly more negative than the measured ones. This layer's mean shift is negative from the blank and positive from the stack with no layer, so the calculation doesn't show which way it moves a threshold.", "threshold_shift_of_all_cells_V": {"mean": -0.071, "standard_error": 0.074, "cells": 126, "mean_from_the_stack_with_no_layer": 0.189}, "r2SCAN": {"vacuum_step_hafnia_less_silica_eV": -1.317, "slab_gap_eV": 3.457, "highest_filled_state_shares": {"Si": 0.0, "O": 0.96, "Hf": 0.04, "In": 0.0, "B": 0.0}, "lowest_empty_state_shares": {"Si": 0.02, "O": 0.55, "Hf": 0.05, "In": 0.35, "B": 0.03}, "threshold_shift_V": -0.079, "largest_force_left_eV_per_angstrom": 0.28, "dopants": {"B": {"effective_coordination_number": 2.98, "oxygen_bond_angstrom": 1.369, "share_of_its_oxygens_on_Si": 0.36, "share_of_its_oxygens_on_Hf": 0.45}, "In": {"effective_coordination_number": 4.73, "oxygen_bond_angstrom": 2.141, "share_of_its_oxygens_on_Si": 0.29, "share_of_its_oxygens_on_Hf": 0.57}}, "Si_O_Si_bridges": 44, "oxygens_on_one_Si": 8, "O_O_bonds": 0}, "structure_from_the_learned_potentials": {"cell_angstrom": [10.5, 10.5, 28.0], "elements": "Si O O Si O O O O O O O O O O Si O O O O Si O Si O Si O O O Si O O Si O Si Si O O O O O Si O O Si Si Si Si Si O O O O O O Si Si O O O Si Si Si Si O O O O O O Si Si O O O O Hf O O Hf Hf O O Hf O O O O O Hf Hf O O Hf Hf O O Hf O O O O O Hf O O O Hf Hf Hf O O Hf O O O Hf O O O O O O O O Hf O Hf Hf Hf Hf O O O O O O O O Hf Hf Hf Hf O O O In O B O B O O O O B B O In O O In O O O In", "tags": "10011111001101001000000010101101100110010001010000011001001111001111100122122122222111111222112121112121222112121222112211221121211122121222111111111111111111111111", "positions_angstrom": [[5.607, 5.31, 9.707], [6.033, 1.217, 6.126], [3.886, 8.082, 8.442], [3.257, 4.734, 11.203], [0.413, 2.159, 11.262], [0.408, 6.744, 11.695], [0.03, 0.502, 9.264], [7.02, 4.659, 10.04], [4.447, 2.524, 7.852], [1.002, 2.716, 5.089], [2.541, 3.485, 11.926], [7.469, 2.139, 11.004], [8.086, 0.843, 7.811], [1.299, 7.789, 9.457], [3.244, 1.565, 8.382], [6.092, 9.52, 7.658], [2.348, 5.58, 10.227], [9.304, 9.105, 7.86], [6.905, 5.936, 5.854], [1.547, 9.244, 5.692], [5.449, 5.414, 8.105], [9.769, 4.477, 8.321], [0.288, 3.91, 7.221], [2.596, 6.413, 5.816], [6.479, 0.259, 12.523], [10.462, 9.365, 5.413], [8.292, 10.3, 10.353], [6.982, 0.121, 6.828], [3.519, 5.708, 12.537], [4.542, 4.272, 10.385], [2.14, 1.703, 5.704], [8.915, 4.178, 11.652], [4.893, 8.1, 11.205], [4.805, 9.402, 8.629], [7.857, 9.764, 5.76], [9.009, 3.3, 9.137], [3.271, 8.243, 11.499], [8.753, 5.523, 7.631], [1.642, 5.239, 5.218], [1.134, 2.926, 12.476], [5.622, 3.816, 5.953], [9.032, 7.354, 5.797], [8.516, 5.862, 6.067], [7.837, 0.701, 11.714], [4.952, 2.414, 6.302], [1.107, 0.979, 10.376], [9.152, 8.893, 6.225], [4.192, 6.049, 5.796], [2.104, 0.169, 5.152], [2.278, 7.878, 5.11], [9.487, 4.816, 5.206], [2.487, 1.664, 9.799], [1.6, 10.31, 11.398], [5.515, 5.344, 6.469], [2.284, 7.912, 8.193], [5.276, 9.321, 10.175], [2.138, 6.531, 7.371], [2.01, 1.713, 7.34], [9.034, 10.432, 8.864], [2.591, 9.466, 12.357], [0.94, 6.404, 10.228], [8.074, 3.52, 10.452], [3.814, 0.082, 8.22], [1.738, 9.137, 7.296], [10.465, 5.417, 9.436], [8.986, 0.797, 12.851], [5.366, 6.718, 10.5], [1.389, 1.979, 13.754], [5.398, 9.859, 13.361], [0.465, 4.179, 5.631], [3.65, 2.209, 5.354], [5.582, 8.373, 12.649], [7.511, 9.952, 22.845], [2.263, 2.941, 22.862], [10.473, 6.562, 17.511], [2.263, 9.946, 22.85], [4.706, 6.438, 22.911], [2.723, 8.27, 18.695], [6.135, 2.942, 21.371], [9.95, 2.945, 22.908], [7.51, 2.949, 22.838], [0.89, 9.947, 21.378], [9.952, 6.449, 22.902], [3.639, 2.796, 18.664], [6.14, 6.25, 15.568], [9.29, 8.223, 17.271], [1.176, 2.971, 19.279], [7.958, 4.824, 18.878], [7.669, 1.115, 18.714], [2.263, 6.449, 22.861], [4.706, 2.936, 22.906], [0.892, 2.948, 21.387], [2.597, 4.747, 18.74], [3.71, 10.182, 18.349], [10.276, 4.696, 21.093], [7.879, 8.263, 18.815], [2.299, 8.194, 20.899], [1.312, 1.221, 17.168], [0.417, 7.397, 14.996], [1.29, 8.214, 17.356], [7.547, 8.196, 20.893], [5.267, 6.477, 17.459], [10.274, 8.198, 21.087], [9.086, 6.492, 19.082], [2.302, 4.699, 20.906], [8.805, 8.197, 22.476], [3.555, 1.189, 22.484], [5.34, 9.737, 17.006], [0.23, 9.788, 15.277], [7.549, 4.704, 20.889], [2.434, 1.196, 18.83], [4.706, 9.939, 22.909], [4.091, 4.794, 17.254], [9.952, 9.947, 22.901], [8.802, 1.196, 22.472], [7.546, 1.197, 20.887], [1.26, 4.649, 17.154], [6.178, 3.251, 15.386], [10.274, 1.2, 21.088], [5.019, 1.19, 21.087], [6.606, 4.598, 17.444], [3.71, 6.507, 19.009], [5.024, 4.693, 21.096], [3.555, 8.188, 22.484], [6.479, 6.473, 19.194], [7.476, 4.916, 15.514], [8.802, 4.696, 22.476], [10.414, 9.912, 17.531], [6.136, 9.942, 21.376], [8.782, 2.962, 18.854], [6.325, 2.854, 19.268], [1.18, 6.348, 19.171], [2.299, 1.201, 20.899], [5.023, 8.19, 21.093], [8.986, 5.188, 16.901], [7.512, 6.448, 22.855], [1.202, 9.973, 19.234], [0.893, 6.447, 21.384], [6.141, 6.443, 21.381], [3.558, 4.69, 22.489], [5.277, 3.034, 17.51], [9.082, 0.926, 16.973], [5.488, 9.893, 14.976], [2.548, 5.045, 14.536], [1.244, 6.337, 13.451], [3.837, 10.311, 12.968], [9.358, 4.478, 12.862], [8.626, 4.964, 13.866], [4.899, 3.279, 14.909], [6.438, 9.918, 19.196], [6.605, 8.243, 17.262], [4.064, 8.085, 17.064], [0.268, 4.251, 13.029], [0.752, 8.688, 14.648], [3.615, 4.936, 13.689], [4.646, 4.079, 13.82], [9.934, 1.135, 14.627], [8.993, 10.01, 19.052], [6.136, 1.157, 17.284], [10.336, 2.825, 17.575], [10.269, 2.971, 15.52], [3.941, 2.629, 15.651], [1.678, 8.762, 13.564], [1.891, 3.231, 15.508]]}, "structure_after_r2SCAN": {"cell_angstrom": [10.5, 10.5, 28.0], "elements": "Si O O Si O O O O O O O O O O Si O O O O Si O Si O Si O O O Si O O Si O Si Si O O O O O Si O O Si Si Si Si Si O O O O O O Si Si O O O Si Si Si Si O O O O O O Si Si O O O O Hf O O Hf Hf O O Hf O O O O O Hf Hf O O Hf Hf O O Hf O O O O O Hf O O O Hf Hf Hf O O Hf O O O Hf O O O O O O O O Hf O Hf Hf Hf Hf O O O O O O O O Hf Hf Hf Hf O O O In O B O B O O O O B B O In O O In O O O In", "tags": "10011111001101001000000010101101100110010001010000011001001111001111100122122122222111111222112121112121222112121222112211221121211122121222111111111111111111111111", "positions_angstrom": [[5.691, 5.316, 9.689], [6.033, 1.217, 6.126], [3.886, 8.082, 8.442], [3.307, 4.682, 11.112], [0.441, 2.059, 11.132], [0.534, 6.667, 11.73], [0.082, 0.447, 9.151], [7.116, 4.683, 9.995], [4.447, 2.524, 7.852], [1.002, 2.716, 5.089], [2.729, 3.337, 11.796], [7.454, 2.116, 10.891], [8.086, 0.843, 7.811], [1.325, 7.747, 9.47], [3.244, 1.565, 8.382], [6.092, 9.52, 7.658], [2.343, 5.451, 10.125], [9.304, 9.105, 7.86], [6.905, 5.936, 5.854], [1.547, 9.244, 5.692], [5.449, 5.414, 8.105], [9.769, 4.477, 8.321], [0.288, 3.91, 7.221], [2.596, 6.413, 5.816], [6.513, 0.282, 12.385], [10.462, 9.365, 5.413], [8.378, 10.298, 10.33], [6.982, 0.121, 6.828], [3.494, 5.668, 12.438], [4.637, 4.275, 10.346], [2.14, 1.703, 5.704], [8.816, 4.059, 11.752], [5.0, 8.091, 11.164], [4.805, 9.402, 8.629], [7.857, 9.764, 5.76], [9.063, 3.276, 9.14], [3.382, 8.191, 11.4], [8.753, 5.523, 7.631], [1.642, 5.239, 5.218], [1.304, 2.773, 12.274], [5.622, 3.816, 5.953], [9.032, 7.354, 5.797], [8.516, 5.862, 6.067], [7.888, 0.725, 11.644], [4.952, 2.414, 6.302], [1.143, 0.869, 10.282], [9.152, 8.893, 6.225], [4.192, 6.049, 5.796], [2.104, 0.169, 5.152], [2.278, 7.878, 5.11], [9.487, 4.816, 5.206], [2.516, 1.623, 9.795], [1.65, 10.19, 11.275], [5.515, 5.344, 6.469], [2.284, 7.912, 8.193], [5.347, 9.327, 10.146], [2.138, 6.531, 7.371], [2.01, 1.713, 7.34], [9.058, 10.429, 8.83], [2.682, 9.397, 12.245], [0.98, 6.352, 10.235], [8.104, 3.498, 10.433], [3.814, 0.082, 8.22], [1.738, 9.137, 7.296], [10.424, 5.421, 9.462], [9.008, 0.878, 12.8], [5.5, 6.721, 10.475], [1.575, 1.738, 13.48], [5.48, 9.888, 13.254], [0.465, 4.179, 5.631], [3.65, 2.209, 5.354], [5.677, 8.378, 12.61], [8.053, 10.2, 22.588], [2.805, 3.189, 22.605], [10.98, 6.804, 17.275], [2.805, 10.194, 22.593], [5.249, 6.686, 22.654], [3.187, 8.462, 18.472], [6.678, 3.189, 21.114], [10.493, 3.193, 22.651], [8.053, 3.197, 22.581], [1.432, 10.195, 21.121], [10.494, 6.696, 22.645], [4.154, 3.023, 18.409], [6.611, 6.517, 15.308], [9.748, 8.464, 17.073], [1.683, 3.19, 19.006], [8.446, 5.047, 18.609], [8.181, 1.355, 18.448], [2.805, 6.696, 22.604], [5.249, 3.184, 22.649], [1.435, 3.196, 21.13], [3.1, 4.995, 18.47], [4.201, 10.427, 18.151], [10.818, 4.944, 20.836], [8.361, 8.482, 18.567], [2.841, 8.442, 20.642], [1.874, 1.482, 16.834], [0.686, 7.416, 15.024], [1.778, 8.483, 17.1], [8.089, 8.444, 20.636], [5.742, 6.712, 17.214], [10.816, 8.445, 20.83], [9.591, 6.693, 18.841], [2.844, 4.947, 20.648], [9.348, 8.444, 22.218], [4.097, 1.437, 22.227], [5.788, 9.972, 16.853], [0.537, 9.855, 15.106], [8.091, 4.952, 20.632], [2.932, 1.442, 18.587], [5.248, 10.187, 22.652], [4.572, 5.008, 16.968], [10.494, 10.194, 22.644], [9.344, 1.444, 22.215], [8.088, 1.445, 20.63], [1.66, 5.017, 17.039], [6.662, 3.514, 15.058], [10.817, 1.448, 20.831], [5.561, 1.438, 20.83], [7.082, 4.829, 17.165], [4.24, 6.711, 18.769], [5.567, 4.94, 20.839], [4.097, 8.436, 22.227], [6.993, 6.698, 18.933], [7.921, 5.193, 15.262], [9.345, 4.944, 22.219], [10.882, 10.11, 17.293], [6.679, 10.19, 21.119], [9.299, 3.175, 18.53], [6.849, 3.115, 18.998], [1.747, 6.72, 18.954], [2.841, 1.449, 20.642], [5.565, 8.438, 20.836], [9.457, 5.397, 16.649], [8.055, 6.696, 22.598], [1.697, 10.244, 18.971], [1.435, 6.695, 21.127], [6.684, 6.69, 21.124], [4.1, 4.938, 22.232], [5.772, 3.258, 17.249], [9.508, 1.062, 16.649], [5.682, 10.051, 14.839], [2.699, 4.776, 14.426], [1.208, 6.094, 13.536], [3.903, 10.278, 12.874], [9.62, 4.515, 12.696], [9.249, 5.319, 13.706], [5.363, 3.431, 14.643], [6.936, 10.166, 18.939], [7.071, 8.475, 17.029], [4.532, 8.308, 16.876], [0.474, 4.122, 12.712], [1.006, 8.698, 14.556], [3.748, 4.89, 13.561], [4.939, 4.239, 13.622], [10.054, 1.202, 14.52], [9.486, 10.268, 18.812], [6.66, 1.398, 17.018], [10.874, 3.269, 17.267], [10.766, 3.078, 15.238], [4.509, 2.648, 15.398], [1.834, 8.667, 13.446], [2.398, 2.726, 15.148]]}, "run_times": ["melt and quench of 2 cells with the learned potential PET-MAD, 64 runs (164 atoms): 2,041 to 6,182 s each on 4 vCPUs (AMD EPYC, Intel Xeon).", "r²SCAN relaxation, 128 runs (164 atoms): 115 to 1,090 s each on 16 vCPUs (AMD EPYC, Intel Xeon).", "HSE06 single point, 4 runs (164 atoms): 442 to 849 s each on 16 vCPUs (AMD EPYC, Intel Xeon)."]}